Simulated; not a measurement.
{"formula": "Ti9Ni2Ru18B8", "space_group": "P4/mbm", "property": "Mössbauer parameters", "of": {"nucleus": "99Ru"}, "method": {"name": "r²SCAN", "program": "dft", "known_error": "In our tests its isomer shifts missed 11 measured ones by 0.06 mm/s on average, of a range of 1.9."}, "notes": ["The parameters are for atoms at rest. Velocities are for the γ ray of 89.4 keV. The coupling is eQVzz, for the excited level's tabulated quadrupole moment Q of +231 mb (Stone, IAEA, INDC(NDS)-0833, 2021). A site's number counts its element's sites in the structure's order.", "The hyperfine field rests on the calculated magnetic order, leaves out its orbital and dipolar parts, which can be as large, and isn't given as a value. In our tests on two oxides, with parallel spins, it was 0.9 and 2.9 times the measured one.", "The isomer shift is against Ru metal, from the density at the nucleus by a straight line that is fitted to the measured shifts of 11 sites. Four of those are complex ions, which we calculated in salts of our own choice. We haven't compared this nucleus's calculated couplings with measured ones.", "The gradients are those of the magnetic state, whose order, uneven filling of the orbitals or slight distortion can give a site a gradient or an asymmetry that the structure's symmetry forbids.", "The remaining notes are on the crystal's structure and ground state.", "r²SCAN can give a metal moments that are too large, or that the real one lacks, and can choose the wrong order."], "caution": "The crystal's structure or ground state is in some doubt; see the notes after the results.", "values": {"sites": {"Ru1": {"isomer_shift_mm_per_s": -0.34, "quadrupole_coupling_mm_per_s": 0.53, "Vzz_1e21_V_per_m2": 6.85, "asymmetry": 0.14, "Vzz_axis": "at right angles to c", "contact_hyperfine_field_T": null}, "Ru2": {"isomer_shift_mm_per_s": -0.11, "quadrupole_coupling_mm_per_s": -0.26, "Vzz_1e21_V_per_m2": -3.34, "asymmetry": 0.77, "Vzz_axis": "at right angles to c", "contact_hyperfine_field_T": null}, "Ru3": {"isomer_shift_mm_per_s": -0.08, "quadrupole_coupling_mm_per_s": 0.03, "Vzz_1e21_V_per_m2": 0.44, "asymmetry": 0.76, "Vzz_axis": "at right angles to c", "contact_hyperfine_field_T": null}, "Ru4": {"isomer_shift_mm_per_s": -0.11, "quadrupole_coupling_mm_per_s": -0.58, "Vzz_1e21_V_per_m2": -7.54, "asymmetry": 0.47, "Vzz_axis": "at right angles to c", "contact_hyperfine_field_T": null}, "Ru5": {"isomer_shift_mm_per_s": -0.08, "quadrupole_coupling_mm_per_s": 0.11, "Vzz_1e21_V_per_m2": 1.38, "asymmetry": 0.42, "Vzz_axis": "along c", "contact_hyperfine_field_T": null}}, "mean_isomer_shift_mm_per_s": -0.12}, "structure": {"cell": {"a": 17.468, "c": 2.98}, "sites": [["Ti", "2a", 0, 0, 0], ["Ti", "4g", 0.1714, 0.6714, 0], ["Ti", "4g", 0.3023, 0.8023, 0], ["Ti", "8i", 0.0354, 0.8121, 0], ["Ni", "4g", 0.0487, 0.5487, 0], ["Ru", "4h", 0.4198, 0.9198, 0.5], ["Ru", "8j", 0.0518, 0.6691, 0.5], ["Ru", "8j", 0.0688, 0.0988, 0.5], ["Ru", "8j", 0.0812, 0.2557, 0.5], ["Ru", "8j", 0.168, 0.7893, 0.5], ["B", "8i", 0.0369, 0.337, 0], ["B", "8i", 0.1207, 0.1704, 0]], "relaxed_in": "r²SCAN", "starting_structure": "a calculated one from the Materials Project"}, "ground_state": {"method": "r²SCAN", "program": "dft", "energy_above_hull_meV_per_atom": 37, "magnetic_order": "ferromagnetic", "kind_of_order_is_decided_in_this_method": false}, "notes_on_the_results": {"notes": ["At Ru1 the calculation gives a contact hyperfine field of −13.1 T, counted as positive along the crystal's net spin moment.", "At Ru2 the calculation gives a contact hyperfine field of −9.4 T, counted as positive along the crystal's net spin moment.", "At Ru3 the calculation gives a contact hyperfine field of −0.4 T, counted as positive along the crystal's net spin moment.", "At Ru4 the calculation gives a contact hyperfine field of −1.6 T, counted as positive along the crystal's net spin moment.", "At Ru5 the calculation gives a contact hyperfine field of −1.4 T, counted as positive along the crystal's net spin moment.", "By Löwdin's projections, Ru1's d orbitals hold 7.27 electrons, and dxy + dx²−y² − (dxz + dyz)/2 − dz² is −0.16, with z along the axis of Vzz; Ru2's d orbitals hold 7.34 electrons, and dxy + dx²−y² − (dxz + dyz)/2 − dz² is +0.01, with z along the axis of Vzz; Ru4's d orbitals hold 7.28 electrons, and dxy + dx²−y² − (dxz + dyz)/2 − dz² is +0.10, with z along the axis of Vzz. These counts move charge from anions to cations, so they compare only between sites with like neighbours, and to about 0.03 electron. A positive imbalance makes Vzz more positive, but uneven p orbitals, which aren't counted, often outweigh it.", "The remaining notes are on the crystal's structure and ground state.", "The magnetic order is undecided, since the lowest states are too close to rank with confidence."]}, "run_times": {"this_property": ["r²SCAN single point with electric field gradients, 2 runs (74 atoms, spin-polarised): 8.7 min (56 k-points) and 12 min (153 k-points) on 16 vCPUs (Intel Xeon).", "r²SCAN single point (74 atoms, 96 k-points, spin-polarised): 17 min on 16 vCPUs (Intel Xeon).", "Together these used 10 vCPU-hours."]}}